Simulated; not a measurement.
{"series": "one dangling bond's passivants (at H114, a dangling bond on In, backed by two P and one O) in a stack of Al₂O₃ on In-terminated InP(001), by the passivant", "what_changes": "the passivant", "about": "These values are gathered from the members' own records, and the series may have further members that aren't given here. A pair of members is compared in the methods that have both. The methods disagree on it if two put it in opposite orders, each by more than any stated margin, and it's otherwise too close to tell if one is within that margin. Signs are counted likewise. A percentage is null where the mean size is within the margin. Agreement between methods doesn't show that they're right.", "quantities": [{"quantity": "the binding energy against the free atoms or radicals, in eV, with the Fermi level at mid-gap in InP", "methods_and_checks": ["Plane-wave PAW DFT, with waves that fade out about a cutoff of 510 eV and end at 561, the one k-point (¼, ¼, ¼) and 0.01 eV of Gaussian smearing. The meta-GGA r²SCAN and the screened hybrid HSE06 each relaxed all the atoms, at a fixed lattice. The learned potential PET-MAD proposed the forms. Each defect is in its lowest held charge, and a group such as OH is whole unless a note says otherwise. A layer's band edges are calculated apart, in the same functional on a k-mesh, and lined up by the potential at its inner atoms. They are the bulk material's, and lack a thin layer's confinement, though a monolayer's are those of the lone sheet. A crystal's have r²SCAN's shift from spin–orbit coupling, which nothing else has, and a glass's lie in the tails of its bands. Against 10 measured activation energies of H₂'s reaction with dangling bonds and of the H's loss, with zero-point terms, HSE06 was 0.35 eV off on average (16% of their size). That missed our marks, but beat predicting no change between like cases. The others' mean misses were: HISS 0.36 eV (17%), r²SCAN 0.39 eV (18%). At the Si and Ge of a channel, its barriers counted from H₂ in the gas were on average 0.33 eV too low (21%), and its energies to free an H atom 0.48 eV too high (18%). Some of the measured barriers count from H₂ dissolved in the oxide, which could move that first error by 0.1 eV (6%) either way. Those are all in Si, SiGe, SiC or SiO₂, and no other material's, passivant's or step's energy was checked. r²SCAN's anharmonic X–H stretches were on average 2.6% from 12 measured ones, some of them on free surfaces. That failed our check, as it did no better between like cases than predicting no change. Against 10 measured levels of dangling bonds at Si and SiC under SiO₂, HSE06 was 0.58 eV off on average (28% of the gap). That failed our check, as it did no better between like cases than predicting no change. On Si its +1/0 levels were on average 0.31 eV too low (28%), and its 0/−1 levels 0.13 eV too high (12%). On SiC those of a C adatom over a second-layer C, which may not be the measured centre, were 2.01 eV too high (62%). Against 46 measured levels of main-group defects in bulk crystals, placed in the middle of such stacks' channels, HSE06 gave a value for 43, and was 0.13 eV off on average (7% of the gap). That missed our marks, but beat predicting no change between like cases. Against 24 measured levels of transition metals placed likewise, HSE06 was 0.18 eV off on average (13% of the gap). That passed our check. Against 9 measured levels in insulators, which are less surely assigned, HSE06 gave a value for 7, and was 0.54 eV off on average (8% of the insulator's calculated gap), mostly too low. That missed our marks, but beat predicting no change between like cases. Against 36 measured valence offsets at insulators, HSE06 was 0.73 eV off on average (36% of their size), mostly too low. That missed our marks, but beat predicting no change between like cases. HSE06's isotropic hyperfine couplings were a median of 22% from 9 measured ones. That missed our marks, but beat predicting no change between like cases. For Al₂O₃ on In-terminated InP(001), the HSE06 barrier for electrons from the valence edge of InP into amorphous Al₂O₃, as a mean over its interfaces, is 0.16 eV (4%) over the median of 2 laboratories' measurements, which span 0.6 eV. On Al₂O₃ on In-terminated InP(001): The disorder of so small a cell leaves a built-in field of about 0.5 V/nm in the film, in HSE06, which shifts its levels with depth."], "members": [{"member": "Cl", "note": "At mid-gap HSE06 has the charge +1 when bare, and 0 with the passivant. The stack was built round an H atom at this site, so a larger passivant may have less room than one that was there as the insulator grew. In HSE06 the passivant isn't only a cap, as it also bonds to other atoms: in charge 0, In99. Such a charge's energies aren't those of one bond. Bare: In HSE06's charge +1 the stack has rebonded well beyond the defect, and an atom over 5 Å away has moved by over 1 Å. Its energy and levels include that rearrangement."}, {"member": "F", "note": "At mid-gap HSE06 has the charge +1 when bare, and 0 with the passivant. The stack was built round an H atom at this site, so a larger passivant may have less room than one that was there as the insulator grew. In HSE06 the passivant isn't only a cap, as it also bonds to other atoms: in charge 0, In99. Such a charge's energies aren't those of one bond. Bare: In HSE06's charge +1 the stack has rebonded well beyond the defect, and an atom over 5 Å away has moved by over 1 Å. Its energy and levels include that rearrangement.", "HSE06": 4.42, "HISS": 4.54, "r²SCAN": 4.83}, {"member": "H", "note": "At mid-gap HSE06 has the charge +1 when bare, and 0 with the passivant. Bare: In HSE06's charge +1 the stack has rebonded well beyond the defect, and an atom over 5 Å away has moved by over 1 Å. Its energy and levels include that rearrangement."}, {"member": "NH₂", "note": "At mid-gap HSE06 has the charge +1 when bare, and 0 with the passivant. The stack was built round an H atom at this site, so a larger passivant may have less room than one that was there as the insulator grew. In HSE06 the passivant isn't only a cap, as it also bonds to other atoms: in charge 0, In99. Such a charge's energies aren't those of one bond. Bare: In HSE06's charge +1 the stack has rebonded well beyond the defect, and an atom over 5 Å away has moved by over 1 Å. Its energy and levels include that rearrangement."}, {"member": "OH", "note": "At mid-gap HSE06 has the charge +1 when bare, and 0 with the passivant. The stack was built round an H atom at this site, so a larger passivant may have less room than one that was there as the insulator grew. In HSE06 the passivant isn't only a cap, as it also bonds to other atoms: in charge 0, In99. Such a charge's energies aren't those of one bond. Bare: In HSE06's charge +1 the stack has rebonded well beyond the defect, and an atom over 5 Å away has moved by over 1 Å. Its energy and levels include that rearrangement."}, {"member": "SH", "note": "At mid-gap HSE06 has the charge +1 when bare, and 0 with the passivant. The stack was built round an H atom at this site, so a larger passivant may have less room than one that was there as the insulator grew. In HSE06 the passivant isn't only a cap, as it also bonds to other atoms: in charge 0, In99. Such a charge's energies aren't those of one bond. Bare: In HSE06's charge +1 the stack has rebonded well beyond the defect, and an atom over 5 Å away has moved by over 1 Å. Its energy and levels include that rearrangement."}]}, {"quantity": "the energy that passivation takes up, in eV, with atoms exchanged with their elements and the Fermi level at mid-gap in InP", "methods_and_checks": ["Plane-wave PAW DFT, with waves that fade out about a cutoff of 510 eV and end at 561, the one k-point (¼, ¼, ¼) and 0.01 eV of Gaussian smearing. The meta-GGA r²SCAN and the screened hybrid HSE06 each relaxed all the atoms, at a fixed lattice. The learned potential PET-MAD proposed the forms. Each defect is in its lowest held charge, and a group such as OH is whole unless a note says otherwise. A layer's band edges are calculated apart, in the same functional on a k-mesh, and lined up by the potential at its inner atoms. They are the bulk material's, and lack a thin layer's confinement, though a monolayer's are those of the lone sheet. A crystal's have r²SCAN's shift from spin–orbit coupling, which nothing else has, and a glass's lie in the tails of its bands. Against 10 measured activation energies of H₂'s reaction with dangling bonds and of the H's loss, with zero-point terms, HSE06 was 0.35 eV off on average (16% of their size). That missed our marks, but beat predicting no change between like cases. The others' mean misses were: HISS 0.36 eV (17%), r²SCAN 0.39 eV (18%). At the Si and Ge of a channel, its barriers counted from H₂ in the gas were on average 0.33 eV too low (21%), and its energies to free an H atom 0.48 eV too high (18%). Some of the measured barriers count from H₂ dissolved in the oxide, which could move that first error by 0.1 eV (6%) either way. Those are all in Si, SiGe, SiC or SiO₂, and no other material's, passivant's or step's energy was checked. r²SCAN's anharmonic X–H stretches were on average 2.6% from 12 measured ones, some of them on free surfaces. That failed our check, as it did no better between like cases than predicting no change. Against 10 measured levels of dangling bonds at Si and SiC under SiO₂, HSE06 was 0.58 eV off on average (28% of the gap). That failed our check, as it did no better between like cases than predicting no change. On Si its +1/0 levels were on average 0.31 eV too low (28%), and its 0/−1 levels 0.13 eV too high (12%). On SiC those of a C adatom over a second-layer C, which may not be the measured centre, were 2.01 eV too high (62%). Against 46 measured levels of main-group defects in bulk crystals, placed in the middle of such stacks' channels, HSE06 gave a value for 43, and was 0.13 eV off on average (7% of the gap). That missed our marks, but beat predicting no change between like cases. Against 24 measured levels of transition metals placed likewise, HSE06 was 0.18 eV off on average (13% of the gap). That passed our check. Against 9 measured levels in insulators, which are less surely assigned, HSE06 gave a value for 7, and was 0.54 eV off on average (8% of the insulator's calculated gap), mostly too low. That missed our marks, but beat predicting no change between like cases. Against 36 measured valence offsets at insulators, HSE06 was 0.73 eV off on average (36% of their size), mostly too low. That missed our marks, but beat predicting no change between like cases. HSE06's isotropic hyperfine couplings were a median of 22% from 9 measured ones. That missed our marks, but beat predicting no change between like cases. For Al₂O₃ on In-terminated InP(001), the HSE06 barrier for electrons from the valence edge of InP into amorphous Al₂O₃, as a mean over its interfaces, is 0.16 eV (4%) over the median of 2 laboratories' measurements, which span 0.6 eV. On Al₂O₃ on In-terminated InP(001): The disorder of so small a cell leaves a built-in field of about 0.5 V/nm in the film, in HSE06, which shifts its levels with depth."], "members": [{"member": "Cl", "note": "At mid-gap HSE06 has the charge +1 when bare, and 0 with the passivant. The stack was built round an H atom at this site, so a larger passivant may have less room than one that was there as the insulator grew. In HSE06 the passivant isn't only a cap, as it also bonds to other atoms: in charge 0, In99. Such a charge's energies aren't those of one bond. Bare: In HSE06's charge +1 the stack has rebonded well beyond the defect, and an atom over 5 Å away has moved by over 1 Å. Its energy and levels include that rearrangement."}, {"member": "F", "note": "At mid-gap HSE06 has the charge +1 when bare, and 0 with the passivant. The stack was built round an H atom at this site, so a larger passivant may have less room than one that was there as the insulator grew. In HSE06 the passivant isn't only a cap, as it also bonds to other atoms: in charge 0, In99. Such a charge's energies aren't those of one bond. Bare: In HSE06's charge +1 the stack has rebonded well beyond the defect, and an atom over 5 Å away has moved by over 1 Å. Its energy and levels include that rearrangement.", "HSE06": -3.64, "HISS": -3.89, "r²SCAN": -3.97}, {"member": "Ge in place of the In", "note": "At mid-gap HSE06 has the charge +1 when bare, and 0 with the passivant. Bare: In HSE06's charge +1 the stack has rebonded well beyond the defect, and an atom over 5 Å away has moved by over 1 Å. Its energy and levels include that rearrangement."}, {"member": "H", "note": "At mid-gap HSE06 has the charge +1 when bare, and 0 with the passivant. Bare: In HSE06's charge +1 the stack has rebonded well beyond the defect, and an atom over 5 Å away has moved by over 1 Å. Its energy and levels include that rearrangement.", "HISS": 0.05, "r²SCAN": 0.02}, {"member": "Mg in place of the In", "note": "At mid-gap HSE06 has the charge +1 when bare, and 0 with the passivant. Bare: In HSE06's charge +1 the stack has rebonded well beyond the defect, and an atom over 5 Å away has moved by over 1 Å. Its energy and levels include that rearrangement."}, {"member": "NH₂", "note": "At mid-gap HSE06 has the charge +1 when bare, and 0 with the passivant. The stack was built round an H atom at this site, so a larger passivant may have less room than one that was there as the insulator grew. In HSE06 the passivant isn't only a cap, as it also bonds to other atoms: in charge 0, In99. Such a charge's energies aren't those of one bond. Bare: In HSE06's charge +1 the stack has rebonded well beyond the defect, and an atom over 5 Å away has moved by over 1 Å. Its energy and levels include that rearrangement."}, {"member": "OH", "note": "At mid-gap HSE06 has the charge +1 when bare, and 0 with the passivant. The stack was built round an H atom at this site, so a larger passivant may have less room than one that was there as the insulator grew. In HSE06 the passivant isn't only a cap, as it also bonds to other atoms: in charge 0, In99. Such a charge's energies aren't those of one bond. Bare: In HSE06's charge +1 the stack has rebonded well beyond the defect, and an atom over 5 Å away has moved by over 1 Å. Its energy and levels include that rearrangement."}, {"member": "SH", "note": "At mid-gap HSE06 has the charge +1 when bare, and 0 with the passivant. The stack was built round an H atom at this site, so a larger passivant may have less room than one that was there as the insulator grew. In HSE06 the passivant isn't only a cap, as it also bonds to other atoms: in charge 0, In99. Such a charge's energies aren't those of one bond. Bare: In HSE06's charge +1 the stack has rebonded well beyond the defect, and an atom over 5 Å away has moved by over 1 Å. Its energy and levels include that rearrangement."}, {"member": "Si in place of the In", "note": "At mid-gap HSE06 has the charge +1 when bare, and +2 with the passivant. Bare: In HSE06's charge +1 the stack has rebonded well beyond the defect, and an atom over 5 Å away has moved by over 1 Å. Its energy and levels include that rearrangement. With the passivant: In HSE06's charge +2 the stack has rebonded well beyond the defect, and an atom over 5 Å away has moved by over 1 Å. Its energy and levels include that rearrangement."}]}]}